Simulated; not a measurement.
{"formula": "Rb3PaPu2Te6", "space_group": "C2/m", "property": "magnetic ground state among collinear orders", "method": {"name": "r²SCAN+rVV10", "program": "dft", "known_error": "On compounds of Ce, Yb and the actinides in our tests, it told rightly whether a magnet has a net moment or is an antiferromagnet in 29 of 41, and gave moments to 30 of 43 that have no magnetic order."}, "notes": ["The moments are spins alone, and a site's is that within a sphere whose radius is about 0.4 of its atom's shortest bond.", "A label such as Te1 counts that element's sites, in the structure's order.", "The values with spin–orbit coupling rest on a further run, with no atom moved and the spins started along c. All the others leave it out. A small change in an actinide's spin doesn't show that the coupling matters little.", "The polarisation is averaged over about 0.1 eV.", "Few compounds of Pa have been made, so a missing competing phase is likelier than usual.", "A partly filled 5f shell has several states in r²SCAN, and a calculation can end in one that is up to 0.1 eV per atom above the lowest, with another gap and another ranking of the magnetic orders. In our tests, r²SCAN's volumes for metals with moments on uranium, plutonium or americium ran from 6% too small to 15% too large.", "The moments on protactinium and plutonium are the spins alone, without the orbital moment, which opposes the spin and is usually as large or larger. The real moments on protactinium and plutonium, and their order, may be quite different, and in many such metals they vanish. With five 5f electrons plutonium's real moment is about 1 μB at most, and with six it is zero, so a larger spin here doesn't mean a larger real moment.", "r²SCAN+rVV10 can give a metal moments that are too large, or that the real one lacks, and can choose the wrong order."], "caution": "Some of these results are doubtful; see the notes after them.", "structure": {"cell": {"a": 7.999, "b": 13.825, "c": 8.816, "beta": 107.62}, "sites": [["Rb", "2a", 0, 0, 0], ["Rb", "4g", 0, 0.3309, 0], ["Pa", "2d", 0, 0.5, 0.5], ["Pu", "4h", 0, 0.1666, 0.5], ["Te", "4i", 0.2435, 0, 0.706], ["Te", "8j", 0.2311, 0.3373, 0.7053]], "relaxed_in": "r²SCAN+rVV10", "starting_structure": "a calculated one from the Alexandria database"}, "values": {"magnetic_order": "ferromagnetic", "kind_of_order_is_decided_in_this_method": true, "net_moment_μB_per_formula_unit": 12.0, "magnetisation_T": 0.3, "site_moments_μB": {"Pa": 1.19, "Pu": 5.24, "Te1": -0.06, "Te2": -0.06}, "spin_polarisation_at_fermi_level_percent": 100, "whole_band_gap_of_the_insulating_spin_eV": 2.33, "with_spin_orbit": {"sizes_of_spin_moments_μB": {"Pa": 1.09, "Pu": 5.04}, "net_spin_moment_μB_per_formula_unit": 11.62}, "without_it_on_the_same_k_points": {"sizes_of_spin_moments_μB": {"Pa": 1.19, "Pu": 5.24}, "net_spin_moment_μB_per_formula_unit": 12.0}, "list_of_orders": [{"order": "parallel spins", "energy_meV_per_magnetic_atom": 0}, {"order": "spins opposed in none of the Pu–Pu pairs at 4.61 Å and all of the Pa–Pu pairs at 8.81 Å", "energy_meV_per_magnetic_atom": 1.8}, {"order": "spins opposed in 1/3 of the Pu–Pu pairs at 4.61 Å and 1/4 of the Pa–Pu pairs at 8.81 Å", "energy_meV_per_magnetic_atom": 5.9}, {"order": "spins opposed in all of the Pu–Pu pairs at 4.61 Å and half of the Pa–Pu pairs at 8.81 Å", "energy_meV_per_magnetic_atom": 20}, {"order": "Pa opposed to Pu (spins opposed in none of the Pu–Pu pairs at 4.61 Å and all of the Pa–Pu pairs at 8.81 Å) (0.9 μB on Pa)", "energy_meV_per_magnetic_atom": 59}]}, "ground_state": {"method": "r²SCAN+rVV10", "program": "dft", "energy_above_hull_meV_per_atom": 0}, "notes_on_the_results": {"notes": ["By their coarse meshes of k-points, the list's energies can be several meV off.", "This is the lowest state found from 17 collinear starts. The list's distances and energies, per Pa or Pu atom, are from rougher runs with fewer k-points, on the structure relaxed from parallel spins. With the full k-points, and relaxed only where that promised a gain, the best other state lies 4.7 meV per Pa or Pu atom higher. The list leaves out further states, from +6.6 up.", "The ground state's Fermi level lies less than 0.1 eV above a gap of about 0.4 eV, with 1 electron between them for every 12 atoms. It is a half-metal, with its gap in the minority spin. DFT can miss strong correlation in the 5f bands of protactinium and plutonium, so the real states at the Fermi level may be quite different."]}}